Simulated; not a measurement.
{"formula": "NbSi2", "space_group": "P6_222", "property": "thermal expansion", "method": {"name": "the quasi-harmonic approximation to first order (Grüneisen's relation), by finite displacements in r²SCAN", "program": "The DFT code for the forces and stresses, with our own scripts for the phonons and their sums", "known_error": "In our test of r²SCAN on 24 metals, mostly elements, the mean coefficient near 300 K was typically 10% from the measured one, and nine in ten were within 27%, while along an axis r²SCAN and PBEsol differed by up to 7 × 10⁻⁶/K in seven metals, and by 17 in a layered one."}, "notes": ["The phonons are frozen waves at one special wavevector, in a supercell of 18 atoms, with the crystal pulled and pushed by up to 0.8%.", "The modes and the stiffness are kept as at 0 K, so above 300 K a real crystal's coefficient usually rises further than these do.", "The full quasi-harmonic approximation, which lets the crystal soften as it swells and here, as a simplification, takes each frequency as a straight line in the strain, is no surer than the first order.", "In our test, a finer set of wavevectors typically moved the Grüneisen parameter of a group of modes by under 0.1, but by up to 0.4, and its mean frequency by up to 6%.", "The listed modes are at the volume of 0 K, and their Grüneisen parameters are for pressure from all sides. A single mode's is less sure than a group's, above all at a low frequency.", "In a metal the axes are much less sure than their mean.", "Left out are defects, melting and other changes of phase, and any anharmonicity beyond the modes' shift with strain.", "A mean coefficient is over the directions, and at one temperature unless a range is named. The bulk moduli are Reuss's bound. Those at 0 and 300 K are the static lattice's at those temperatures' volumes, so they have only the softening that comes from swelling. The modes are grouped by frequency, and their Grüneisen parameters are weighted by heat capacity. Those, the thermal pressures and any compliances are at the volume of 0 K with zero-point motion, and the mean coefficient is the thermal pressure over three times the modulus there."], "structure": {"cell": {"a": 4.796, "c": 6.579}, "sites": [["Nb", "3c", 0.5, 0, 0], ["Si", "6i", 0.1584, 0.3168, 0]], "relaxed_in": "r²SCAN", "starting_structure": "a measured one from the Crystallography Open Database"}, "values": {"mean_linear_expansion_at_300_K_1e-6_per_K": 7.4, "expansion_by_axis_at_300_K_1e-6_per_K": {"a": 7.4, "b": 7.4, "c": 7.3}, "thermal_pressure_by_axis_at_300_K_MPa_per_K": {"a": 3.8, "b": 3.8, "c": 4.5}, "compliances_at_0_K_per_TPa": {"S11 + S12": 2.52, "S13": -0.45, "S33": 2.37}, "mean_linear_expansion_by_temperature_1e-6_per_K": {"100 K": 2.9, "200 K": 6.2, "300 K": 7.4, "400 K": 7.9, "500 K": 8.1, "700 K": 8.3, "1000 K": 8.5, "1300 K": 8.6}, "mean_linear_expansion_from_300_to_1000_K_1e-6_per_K": 8.2, "fully_quasi_harmonic_expansion_at_300_K_1e-6_per_K": 7.6, "mean_gruneisen_parameter_at_300_K": 1.6, "mean_frequency_by_third_of_the_modes_cm-1": {"lowest": 195, "middle": 265, "highest": 357}, "gruneisen_parameter_by_third_of_the_modes": {"lowest": 1.5, "middle": 1.7, "highest": 1.6}, "part_of_mean_expansion_by_third_of_the_modes_1e-6_per_K": {"lowest": 2.5, "middle": 2.6, "highest": 2.3}, "thermal_pressure_at_300_K_MPa_per_K": 4.0, "zero_point_swelling_percent_of_volume": 0.5, "volume_at_300_K_Å3_per_atom": 14.69, "density_at_300_K_g_per_cm3": 5.62, "static_bulk_modulus_GPa": 182, "bulk_modulus_at_0_K_GPa": 179, "bulk_modulus_at_300_K_GPa": 176, "heat_capacity_at_constant_pressure_at_300_K_J_per_K_mol_atoms": 22.0, "specific_heat_at_300_K_J_per_g_K": 0.443, "electrons_part_of_heat_capacity_J_per_K_mol_atoms": 0.2, "calculated_wavevectors": [{"at": "L", "modes_as_cm-1_and_gruneisen_parameter": [[176, 1.5], [178, 1.28], [179, 1.47], [185, 1.75], [190, 1.32], [205, 1.32], [209, 1.53], [210, 1.8], [221, 1.66], [223, 1.62], [234, 1.69], [244, 1.78], [253, 1.64], [257, 1.43], [264, 1.66], [296, 1.63], [297, 2.04], [316, 1.81], [317, 1.78], [323, 1.81], [333, 1.57], [359, 1.74], [364, 1.54], [365, 1.53], [377, 1.67], [385, 1.52], [394, 1.6]]}]}, "measured": ["The measured bulk modulus is 191.5 GPa, at room temperature (quoted by Papadimitriou, thesis, 2015).", "Measured: density 5.69 g/cm³ (hexagonal, from X-rays).", "Measured: density 5.7 g/cm³ (hexagonal, 298 K).", "Measured: heat capacity 64.6 J/(mol K) (298.15 K).", "Measured: heat capacity 64.6 J/(mol K), or 21.53 J/(K·mol of atoms) (298.15 K).", "Measured: linear thermal expansion coefficient 8.6 10⁻⁶/K.", "Measured: linear thermal expansion coefficient 8.4 10⁻⁶/K (298 K).", "Measured: linear thermal expansion coefficient 8.4 10⁻⁶/K (hexagonal).", "Measured: volume 14.60 Å³/atom (diffraction)."], "ground_state": {"method": "r²SCAN", "program": "dft", "energy_above_hull_meV_per_atom": 0, "magnetic_order": "none"}, "notes_on_the_results": {"notes": ["The wavevectors were chosen by the learned potentials PET-OMAD and PET-MAD, which give 8.5 and 8.3 × 10⁻⁶/K for the mean coefficient, on structures that the potentials relaxed and DFT didn't. In our tests such a set typically missed a denser one's mean coefficient by 1%, and one time in ten by 4%, and an axis by three times as much.", "No mode at these wavevectors has a negative Grüneisen parameter.", "In DFT the crystal has no imaginary mode at the wavevectors that were calculated for these numbers, near the volume that zero-point motion gives it. The electrons are smeared by 0.25 eV, which can hide an instability that comes from states near the Fermi level. The crystal is stable throughout the zone in the learned potentials PET-OMAD, PET-MAD and PET-OMat, on structures that the potentials relaxed and DFT didn't.", "A separate calculation of its harmonic spectrum, by frozen waves, found no imaginary mode at its own wavevectors."]}, "run_times": {"this_property": ["The learned potential PET-OMAD, relaxation, and quasi-harmonic phonons in supercells (9-atom unit cell): 1.8 min on 4 vCPUs (AMD EPYC).", "The learned potential PET-MAD, relaxation, and quasi-harmonic phonons in supercells (9-atom unit cell): 3.2 min on 4 vCPUs (AMD EPYC).", "The learned potential PET-OMat, relaxation, and quasi-harmonic phonons in supercells (9-atom unit cell): 1.8 min on 4 vCPUs (AMD EPYC).", "r²SCAN single point, 12 runs (9 atoms, 567 k-points): 8 to 17 s each on 4 vCPUs, summing to 2.5 min.", "r²SCAN single point, 32 runs (18 atoms, 96 k-points): 9 to 20 s each on 16 vCPUs (AMD EPYC), summing to 6.6 min.", "Together these used 2.4 vCPU-hours."]}}